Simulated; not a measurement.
{"formula": "ZrTi2Pt4Sb4", "space_group": "I-42m", "property": "Seebeck coefficient against doping and temperature", "of": {"carriers": "holes"}, "method": {"name": "Boltzmann equation at a constant relaxation time, on HSE06's bands with spin–orbit coupling, as our own script fitted them to its levels and r²SCAN's", "program": "The DFT code and BoltzTraP2 26.3.1", "known_error": "In our tests on 16 doped crystals with gaps under 1 eV in r²SCAN, it missed 66 measured coefficients by 20 μV/K in the median, and nine in ten by under 70."}, "notes": ["BoltzTraP2 interpolated the bands from 247 k-points that symmetry leaves distinct, and misses further points near the edges by about 1 meV.", "In an intermetallic compound of a transition metal, HSE06 can make the gap far too wide.", "Each mass is that of one parabolic band with as many holes and the same conductivity or Seebeck coefficient.", "The values without an axis are for grains of all orientations side by side.", "While one sign of carrier conducts, the coefficient depends on how the relaxation time changes with energy, and not on its length. The second set of values has scattering in proportion to the density of states, which in doped crystals missed measurements by more, nearly always falling short, and sometimes had the wrong sign.", "Doping only moves the Fermi level in the static crystal's bands, which is crude at 10²¹ per cm³. Phonon drag and polarons are left out, and whether the crystal can be so doped or so heated isn't calculated.", "The remaining notes are on the crystal's structure and ground state.", "With spin–orbit coupling a gap in r²SCAN is usually too narrow, so it needn't be nearer the real one than the gap without."], "caution": "Some of these results are doubtful; see the notes after them.", "values": {"net_doping_per_cm3": [1e+18, 1e+19, 1e+20, 1e+21], "seebeck_coefficient_microvolt_per_K": {"300 K": [600, 403, 218, 89], "600 K": [714, 516, 322, 148], "900 K": [762, 571, 374, 186]}, "seebeck_coefficient_with_scattering_by_density_of_states_microvolt_per_K": {"300 K": [514, 318, 140, 31], "600 K": [623, 425, 233, 76], "900 K": [680, 491, 296, 121]}, "seebeck_coefficient_by_axis_microvolt_per_K": {"a": {"300 K": [599, 402, 217, 89], "600 K": [713, 515, 320, 147], "900 K": [764, 571, 374, 186]}, "c": {"300 K": [601, 405, 221, 89], "600 K": [717, 519, 324, 150], "900 K": [757, 572, 375, 186]}}, "conductivity_over_relaxation_time_1e18_per_ohm_m_s": {"300 K": [0.024, 0.24, 2.4, 22], "600 K": [0.021, 0.21, 2.1, 19], "900 K": [0.018, 0.18, 1.7, 16]}, "conductivity_over_relaxation_time_by_axis_1e18_per_ohm_m_s": {"a": {"300 K": [0.025, 0.25, 2.5, 22], "600 K": [0.022, 0.22, 2.2, 19], "900 K": [0.018, 0.18, 1.8, 16]}, "c": {"300 K": [0.021, 0.21, 2.1, 20], "600 K": [0.019, 0.19, 1.9, 17], "900 K": [0.016, 0.16, 1.6, 15]}}, "undoped_seebeck_coefficient_microvolt_per_K": {"900 K": 28}, "undoped_seebeck_coefficient_with_scattering_by_density_of_states_microvolt_per_K": {"900 K": -110}, "undoped_seebeck_coefficient_by_axis_microvolt_per_K": {"a": {"900 K": 228}, "c": {"900 K": -241}}, "undoped_conductivity_over_relaxation_time_1e18_per_ohm_m_s": {"900 K": 0.0022}, "undoped_conductivity_over_relaxation_time_by_axis_1e18_per_ohm_m_s": {"a": {"900 K": 0.0019}, "c": {"900 K": 0.0028}}, "undoped_carriers_of_each_sign_per_cm3": {"900 K": 6.3e+16}, "fermi_level_below_the_valence_band_top_eV": {"300 K": [-0.11, -0.05, 0.02, 0.14], "600 K": [-0.29, -0.17, -0.04, 0.11], "900 K": [-0.49, -0.32, -0.13, 0.07]}, "conductivity_mass_in_electron_masses": {"300 K": [1.2, 1.2, 1.2, 1.3], "600 K": [1.3, 1.3, 1.4, 1.5], "900 K": [1.6, 1.6, 1.6, 1.8]}, "seebeck_mass_in_electron_masses": {"300 K": [2.3, 2.3, 2.4, 3.2], "600 K": [2.8, 2.8, 2.8, 3.0], "900 K": [2.8, 2.8, 2.8, 2.8]}, "highest_power_factor_over_relaxation_time_1e10_W_per_m_K2_s": {"300 K": 18, "600 K": 41, "900 K": 55}, "doping_at_that_power_factor_per_cm3": {"300 K": 8e+20, "600 K": 9e+20, "900 K": 1e+21}, "seebeck_coefficient_at_that_power_factor_microvolt_per_K": {"300 K": 102, "600 K": 155, "900 K": 186}, "gap_of_these_bands_eV": 1.4}, "structure": {"cell": {"a": 6.278, "c": 12.281}, "sites": [["Zr", "2a", 0, 0, 0], ["Ti", "4d", 0, 0.5, 0.25], ["Pt", "8i", 0.2372, 0.2372, 0.1345], ["Sb", "4c", 0, 0.5, 0], ["Sb", "4e", 0, 0, 0.266]], "relaxed_in": "r²SCAN", "starting_structure": "a calculated one from the Open Quantum Materials Database"}, "ground_state": {"method": "r²SCAN", "program": "dft", "energy_above_hull_meV_per_atom": 11, "magnetic_order": "none"}, "notes_on_the_results": {"notes": ["The bands are r²SCAN's, corrected by a fit to HSE06's own levels at 47 k-points. Near the edges the fit misses a point that is left out of it by about 20 meV, on average.", "The bands have a gap of 1.40 eV, against a gap of 0.91 eV in r²SCAN with spin–orbit coupling.", "Within 0.3 eV of their top, the valence bands have maxima at Γ (one valley, shared by 2 bands), at the zone-boundary point k = (0.5, 0.5, 0) (2 valleys, 0.09 eV lower) and at the zone-boundary point k = (0.5, 0.5, 0) (2 valleys, 0.23 eV lower). Here k is in the reciprocal axes of the conventional cell. Near the conduction band's bottom the fit misses one of HSE06's own levels by 77 meV. Valleys with a barrier of under 15 meV between them count as one.", "The undoped values hang on the gap, and the coefficient above all on the assumption that electrons and holes have the same relaxation time. At 900 K the two sets disagree even in its sign, so the bands alone don't settle it. At 900 K they hold only for a perfect crystal, since a real one's defects can outnumber so few carriers. At 300 and 600 K the gap is too wide for the sums to give them.", "The highest power factor is sought among the dopings of 10¹⁷ to 10²¹ per cm³ that give the coefficient the carriers' own sign, and leave the Fermi level within 0.5 eV of the gap. At 900 K it is still rising at one of those limits.", "The remaining notes are on the crystal's structure and ground state.", "Without spin–orbit coupling, a narrow gap in r²SCAN of a compound of Sb, Te, Hg or Tl can be too wide as well as too narrow."]}, "run_times": {"this_property": ["r²SCAN+SOC single point with band energies, 6 runs (11 atoms, 36 k-points): from 13 s (bands at 15 k-points) to 63 s (bands at 83 k-points) on 16 vCPUs, summing to 3.2 min.", "r²SCAN+SOC single point with band energies, 2 runs (11 atoms, 36 k-points): 25 s (bands at 4 k-points) and 26 s (bands at 5 k-points) on 4 vCPUs (AMD EPYC).", "Gaussian-process model of a hybrid's correction to the bands, 4 runs: 1 to 5 s each on 4 vCPUs (AMD EPYC), summing to 10 s.", "HSE06+SOC single point with band energies, 4 runs (11 atoms, 16 k-points, light settings): from 2.3 min (bands at 12 k-points) to 3.1 min (bands at 9 k-points) on 16 vCPUs (AMD EPYC), summing to 11 min.", "BoltzTraP2, band interpolation and Boltzmann transport (11 atoms, 30 bands, 247 irreducible k-points): 18 s on 4 vCPUs (AMD EPYC).", "BoltzTraP2, band interpolation and search for valleys (11 atoms, 30 bands, 247 irreducible k-points): 16 s on 4 vCPUs (AMD EPYC).", "Together these used 3.9 vCPU-hours."]}}